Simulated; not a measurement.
{"formula": "CeI2Br6", "space_group": "C2/c", "property": "band gap", "method": {"name": "HSE06, without phonons or spin–orbit coupling, but for the values that name the coupling", "program": "dft", "known_error": "In our three tests on gaps that end in an empty f level, HSE06 without spin–orbit coupling lay 0 to 1.1 eV above the measured optical gap."}, "notes": ["The change that spin–orbit coupling makes to the gap is from HSE06 made self-consistent with it.", "The remaining notes are on the crystal's structure and ground state.", "r²SCAN leaves the 4f electron of trivalent Ce at the Fermi level, which can make an insulator a metal. A partly filled 4f shell has several states in r²SCAN, and a calculation can end in one that is up to 0.1 eV per atom above the lowest.", "The ground state's two gaps alone don't show whether spin–orbit coupling has inverted the bands."], "caution": "The crystal's structure or ground state is in some doubt; see the notes after the results.", "structure": {"cell": {"a": 14, "b": 12.969, "c": 7.716, "beta": 98.78}, "sites": [["Ce", "4e", 0, 0.0868, 0.25], ["I", "8f", 0.1368, 0.5001, 0.1621], ["Br", "8f", 0.1049, 0.0749, 0.9576], ["Br", "8f", 0.1245, 0.2246, 0.406], ["Br", "8f", 0.1343, 0.3534, 0.9095]], "relaxed_in": "r²SCAN+rVV10", "starting_structure": "a calculated one from the Alexandria database"}, "values": {"band_gap_eV": 1.17, "gap_type": "direct", "valence_top_at": "Γ", "conduction_bottom_at": "Γ", "least_direct_gap_eV": 1.17, "band_gap_with_spin_orbit_eV": 0.82, "least_direct_gap_with_spin_orbit_eV": 0.82}, "ground_state": {"method": "r²SCAN+rVV10", "program": "dft", "energy_above_hull_meV_per_atom": 60, "band_gap_eV": 0.26, "band_gap_with_spin_orbit_eV": 0.09, "magnetic_order": "none"}, "notes_on_the_results": {"notes": ["The remaining notes are on the crystal's structure and ground state.", "Its Ce comes out tetravalent, with no moment, which is doubtful in a compound without N, O, F or Cl: in our tests Ce was trivalent in all 30 such compounds that had a gap and a measured structure, though most of their formulas ask for that. So the real crystal, if it exists, may have moments on Ce, and then a narrower gap or none, whatever the method's usual error."]}, "run_times": {"this_property": ["HSE06 single point (18 atoms, 16 k-points): 80 s on 32 vCPUs (AMD EPYC).", "HSE06 single point with band energies (18 atoms, 9 k-points, bands at 5 k-points): 2.2 min on 16 vCPUs (AMD EPYC).", "HSE06 single point with band energies (18 atoms, 18 k-points, bands at 4 k-points): 4.3 min on 32 vCPUs (Intel Xeon).", "HSE06+SOC single point with band energies, 2 runs (18 atoms, 18 k-points): 74 min (bands at 1 k-point) and 3.4 h (bands at 5 k-points) on 16 vCPUs (Intel Xeon).", "Together these used 77 vCPU-hours."]}}